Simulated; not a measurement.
{"material": "amorphous Si₆₇B₁₉Al₁₄ oxynitride with 60% N", "nominal_atomic_percent": {"Al": 5.81, "B": 7.88, "N": 35.12, "O": 23.41, "Si": 27.78}, "how_its_cells_were_made": "The learned potential PET-MAD-S 1.6 cooled 6 melts of about 101 atoms (starting temperature 4000 to 4300 K) at 110 to 120 K/ps, with its pressure corrected to DFT's, to 45% of their starting temperature, and then to 300 K in a few ps. VASP, in r²SCAN+rVV10 without spin, then relaxed each glass's atoms and volume at 0 K. Springs kept the hot anions from pairing. So fast a quench leaves more disorder than a real glass has, and the composition may really crystallise or unmix.", "cell": "Number 4 of 6. One cell's values scatter about the glass's.", "atoms_in_the_cell": {"Al": 6, "B": 8, "N": 36, "O": 25, "Si": 29}, "structure": {"method": "A learned potential's quench, last relaxed in r²SCAN+rVV10 by our DFT code.", "cubic_cell_side_angstrom": 10.557, "positions_angstrom": {"Al": [[6.58, 6.66, 0.11], [4.66, 1.91, 5.26], [6.92, 9.53, 1.78], [2.95, 2.26, 9.23], [3.64, 10.21, 1.02], [9.48, 2.32, 6.03]], "B": [[5.88, 0.13, 10.32], [5.31, 5.99, 2.82], [4.12, 5.94, 8.94], [4.31, 3.79, 3.17], [7.55, 5.52, 2.61], [2.38, 4.78, 8.02], [6.19, 4.23, 1.49], [4.17, 4.3, 6.82]], "N": [[6.56, 6.38, 3.36], [2.03, 3.97, 9.22], [2.78, 6.23, 8.4], [4.82, 7.83, 4.98], [10.21, 8.76, 5.11], [8.77, 1.73, 7.63], [5.11, 4.63, 2.36], [9.17, 0.99, 4.75], [2.98, 9.41, 4.55], [9.79, 6.47, 4.69], [4.66, 6.4, 10.24], [5.09, 3.19, 6.48], [8.69, 9.34, 8.32], [1.96, 6.92, 3.89], [2.51, 1.12, 7.87], [10.39, 7.87, 2.42], [5.47, 0.25, 1.2], [8.85, 2.61, 10.29], [6.23, 2.85, 1.1], [4.75, 4.96, 8.03], [0.71, 0.24, 6.45], [0.49, 6.39, 9.71], [9.21, 4.17, 5.83], [8.74, 6.86, 7.09], [7.1, 0.72, 9.87], [2.74, 4.31, 6.59], [0.99, 8.7, 8.36], [2.31, 5.66, 1.3], [10.28, 4.64, 0.63], [8.14, 6.6, 9.65], [3.17, 4.28, 3.82], [7.18, 5.24, 1.23], [0.31, 0.32, 9.34], [0.77, 4.39, 3.9], [7.01, 3.38, 8.91], [2.77, 1.76, 4.98]], "O": [[9.47, 4.53, 8.44], [8.72, 10.21, 2.17], [6.31, 9.14, 3.29], [3.16, 0.52, 2.47], [8.55, 4.77, 3.16], [0.72, 10.28, 1.35], [9.61, 8.82, 0.11], [6.35, 8.0, 8.22], [2.71, 0.86, 10.51], [4.84, 2.45, 3.39], [3.2, 8.5, 0.94], [0.62, 6.01, 7.12], [4.21, 9.27, 7.15], [7.04, 1.27, 3.14], [6.71, 8.27, 0.7], [5.15, 0.26, 5.23], [0.78, 2.78, 6.06], [0.8, 2.29, 0.76], [4.65, 2.47, 9.19], [7.52, 8.2, 5.29], [0.84, 0.24, 3.8], [5.02, 9.91, 9.58], [4.24, 6.93, 2.59], [6.51, 10.52, 7.47], [9.33, 2.32, 2.33]], "Si": [[7.97, 7.7, 8.35], [9.65, 5.4, 6.96], [7.16, 2.39, 10.31], [1.99, 5.36, 3.04], [2.45, 0.35, 3.87], [3.38, 7.8, 4.02], [9.0, 7.66, 5.6], [5.51, 3.42, 8.18], [1.82, 1.53, 6.4], [10.08, 9.21, 1.6], [1.27, 6.99, 8.33], [5.51, 9.39, 8.09], [0.3, 7.6, 3.95], [5.79, 1.65, 2.2], [7.88, 0.34, 8.27], [9.52, 5.72, 10.04], [8.66, 3.08, 8.66], [1.07, 0.8, 0.22], [1.32, 5.06, 10.5], [10.13, 9.33, 9.25], [3.54, 6.91, 0.91], [8.66, 1.09, 3.15], [9.9, 3.01, 0.96], [1.99, 3.69, 5.05], [10.42, 10.41, 5.05], [1.33, 10.4, 8.0], [6.37, 7.86, 4.23], [4.39, 9.44, 5.53], [9.69, 4.85, 4.33]]}}, "density": {"method": "The volume that VASP's r²SCAN+rVV10 gave after the learned potential's quench.", "known_error": "It was 4% from the measured density (root mean square) in 45 oxide glasses and dense films.", "g_per_cm3": 2.78}, "thermal_conductivity": {"method": "Calculated by the harmonic theory of Allen and Feldman, in r²SCAN+rVV10 without spin, by our plane-wave PAW DFT code. That relaxed the cell's atoms again at its volume, to 0.003 eV/Å, and found its force constants by perturbation theory, at 500 eV and Γ. They were interpolated to 4×4×4 wavevectors, with the long-ranged forces of the Born charges. A mode's diffusivity sums its couplings to the others by the heat flux, and we gave that sum's delta function a Gaussian's standard deviation of 1.8 meV, which is four spacings of the lower half of the modes. The modes have Bose–Einstein statistics, and the structure is frozen at every temperature. Anharmonicity, the long free paths of sound waves, any electrons' heat and a film's interfaces are left out.", "known_error": "It usually reads low, and it failed its check on films. For about 55 bulk oxide glasses at room temperature, it gave a median 0.8 of the measured value, and 0.65 to 1.1 for eight in ten. About a quarter of those were measured as diffusivities, which we multiplied by our own heat capacities. For 19 oxide and nitride films the median was 0.8 too, but that range was 0.5 to 1.6, and it predicted the changes between one laboratory's films no better than assuming none. In–Zn and In–Ga–Zn oxides read 0.45 to 0.75, and no oxide of Hf or Zr could be checked. Other temperatures are nearly unchecked, and the cold values can be much lower still, as Si₃N₄'s was at 100 K.", "cautions": ["Some of these results are doubtful; see the notes after them."], "at_300_k_w_per_m_k": 1.15, "along_x_y_and_z_at_300_k_w_per_m_k": [1.09, 1.19, 1.16], "by_temperature_w_per_m_k": {"100 K": 0.45, "150 K": 0.701, "200 K": 0.893, "250 K": 1.04, "300 K": 1.15, "400 K": 1.3, "500 K": 1.39, "600 K": 1.45}, "notes_on_the_results": {"cautions": ["In this cell, halving or doubling the Gaussian changes the value at 100 K by 13%."]}}, "dielectric_response": {"method": "Perturbation theory in r²SCAN+rVV10 by our DFT code, on a shifted 2×2×2 mesh, with the ions' part from the harmonic modes at Γ. One soft mode can dominate that part in a cell.", "known_error": "These weren't themselves checked against measurements. In 356 oxide cells both constants were a median 2% above those of a method in VASP, whose static constant erred by about 25% against measured oxides. That one was 1.6 to 1.8 times too high for five of nine films with much La or Zr, and only 0.4 to 0.6 of the four highest measured constants, those of Nb₂O₅, SrTa₂O₆, LaLuO₃ and a bismuth borate.", "electronic_dielectric_constant": 3.36, "static_dielectric_constant": 6.96, "mean_born_charges_e": {"Al": 2.88, "B": 2.04, "N": -2.2, "O": -1.91, "Si": 3.22}}, "run_times": ["r²SCAN+rVV10 relaxation, perturbation theory with a field and Allen–Feldman sums in our DFT code (104 atoms): 299 s on 16 vCPUs (AMD EPYC)."]}